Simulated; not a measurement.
{"formula": "CoSe", "space_group": "P-3m1", "property": "band gap", "method": {"name": "HSE06, without phonons or spin–orbit coupling", "program": "dft", "known_error": "In our tests on 44 magnetic insulators of 3d metals, HSE06 missed the measured gap, mostly an edge of absorption, by 0.7 eV on average, and was usually too wide."}, "notes": ["Whether the gap is direct is judged in the zone of the magnetic cell, which is 4 times as large as the crystal's primitive cell and folds its bands.", "HSE06 can open a false gap in a magnetic chalcogenide, pnictide or intermetallic compound of V, Cr, Fe, Co or Ni that is really a metal, or make a real gap far too wide: in one of our tests three times the measured one.", "The remaining notes are on the crystal's structure and ground state.", "r²SCAN's large moments can open a gap in a chalcogenide or pnictide of Fe, Co or Ni that is really a metal, as FeSe is, though a real gap may also be over twice as wide.", "r²SCAN+rVV10 can choose the wrong magnetic order, or give one to a crystal that really has none.", "r²SCAN puts the magnetic metals Cr, Fe and Co too low in energy beside many of their compounds, so this crystal's energy above the hull may be too high."], "caution": "The crystal's structure or ground state is in some doubt; see the notes after the results.", "structure": {"cell": {"a": 3.86, "c": 6.422}, "sites": [["Co", "2d", "1/3", "2/3", 0.1248], ["Se", "2d", "1/3", "2/3", 0.7489]], "relaxed_in": "r²SCAN+rVV10", "starting_structure": "a calculated one from the Alexandria database"}, "values": {"band_gap_eV": 1.99, "gap_type": "direct", "least_direct_gap_eV": 1.99}, "ground_state": {"method": "r²SCAN+rVV10", "program": "dft", "energy_above_hull_meV_per_atom": 100, "band_gap_eV": 0.41, "magnetic_order": "antiferromagnetic", "kind_of_order_is_decided_in_this_method": false}, "notes_on_the_results": {"notes": ["The remaining notes are on the crystal's structure and ground state.", "Another structure of this formula, one built by analogy with a form of MnSe, in space group F-43m, lies 67 meV per atom below the crystal.", "Another structure of this formula, one from the Materials Project in space group P6_3/mmc, lies 33 meV per atom below the crystal.", "The magnetic order is undecided, since the states that were compared may fill their orbitals differently.", "In its magnetic order, a distortion strains the crystal by up to 0.3% and shifts atoms by up to 0.07 Å, which is averaged out in the structure that is given."]}, "run_times": {"this_property": ["HSE06 single point with band energies (16 atoms, 24 k-points, bands at 6 k-points, spin-polarised): 2.0 min on 16 vCPUs (Intel Xeon)."]}}